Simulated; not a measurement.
{"formula": "YSc2HfRh4", "space_group": "R-3m", "property": "orbital make-up of the electronic states", "method": {"name": "r²SCAN, with Löwdin's projections of the states", "program": "our DFT code", "known_error": "In our tests on 61 crystals, our DFT code and VASP agreed within 0.05 eV on a centre and 1 point on a share nine times in ten, but another choice of orbitals often changes a share by 10 to 60% of itself, and typically moves a centre by 0.1 eV, or by 0.3 for an early metal's d and 0.7 for a metal's p."}, "notes": ["Our DFT code projects the states on free atoms' orbitals, made orthogonal by Löwdin's method, and our own script averages over energy, so counts and shares are approximate.", "A shell's centre is the mean energy of the middle 80% of its filled states, over all its element's atoms, and its marks are the means around their 10% and 90% points. Its count includes its share of the bonds, so a formally empty shell has one too.", "Energies are from the Fermi level, and states are counted down to −12 eV, or −17 for Y 4d, Sc 3d and Hf 5d. A shell may have gaps between its marks, so its centre is a mean and needn't be a level. Weight in a distant band can pull a mark far out, and the centre too.", "Densities of states are of both spins, and are converged to about 5%, except beside narrow peaks and in dips. Those at the Fermi level are averaged over about 0.1 eV, so beside a steep edge they take in its tail.", "The rest of the states lies in shells that aren't named, such as most elements' outer s, or in no orbital, as between the atoms. Most metals' empty p shells aren't projected on, so their neighbours' counts and shares take in part of that weight.", "The d shells of Y and Sc are wide enough to take in part of the neighbours' states, so their weight in the filled states and at the Fermi level can be too high.", "These states are calculated without spin–orbit coupling, which would split Hf 5d."], "values": {"filled_shells": {"Y 4d": {"electrons_per_atom": 2.1, "centre_eV": -2.91, "lower_mark_eV": -4.4, "upper_mark_eV": -0.9}, "Sc 3d": {"electrons_per_atom": 1.7, "centre_eV": -2.77, "lower_mark_eV": -4.4, "upper_mark_eV": -0.8}, "Hf 5d": {"electrons_per_atom": 2.8, "centre_eV": -3.2, "lower_mark_eV": -4.6, "upper_mark_eV": -0.9}, "Rh 4d": {"electrons_per_atom": 8.4, "centre_eV": -3.02, "lower_mark_eV": -4.3, "upper_mark_eV": -1.8}}, "states_at_the_fermi_level_per_eV_per_atom": 0.61, "mean_states_per_eV_per_atom_in_ranges_from_the_fermi_level": {"−1.5 to 0 eV": 0.39, "−0.3 to 0 eV": 0.43, "0 to 0.3 eV": 0.68, "0 to 1.5 eV": 0.9}, "shares_at_the_fermi_level_percent": {"Rh 4d": 47, "Sc 3d": 16, "Hf 5d": 10, "Y 4d": 8, "the rest": 18}, "states_at_the_fermi_level_per_eV_per_atom_of_its_element": {"Y 4d": 0.41, "Sc 3d": 0.4, "Hf 5d": 0.5, "Rh 4d": 0.57}}, "structure": {"cell": {"a": 4.621, "c": 22.885}, "sites": [["Y", "3a", 0, 0, 0], ["Sc", "6c", 0, 0, 0.2486], ["Hf", "3b", 0, 0, 0.5], ["Rh", "6c", 0, 0, 0.1294], ["Rh", "6c", 0, 0, 0.3811]], "relaxed_in": "r²SCAN", "starting_structure": "a calculated one from the Alexandria database"}, "ground_state": {"method": "r²SCAN", "program": "our DFT code", "energy_above_hull_meV_per_atom": 19, "magnetic_order": "none"}, "notes_on_the_results": {"notes": ["Within 1.5 eV of the Fermi level the density of states, per eV and atom and averaged over about 0.1 eV, is highest (1.41) at +1.45 eV. Within 1.5 eV of the Fermi level it is lowest (0.27) at −0.50 eV."]}, "run_times": {"this_property": ["Our DFT code, r²SCAN single point with density of states (8 atoms, 9×9×9 k-mesh, 17×17×17 k-mesh for the density of states): 39 s on 16 vCPUs (AMD EPYC)."]}}